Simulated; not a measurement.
{"formula": "NpH2", "space_group": "Fm-3m", "property": "orbital make-up of the electronic states", "method": {"name": "r²SCAN, with Löwdin's projections of the states", "program": "our DFT code", "known_error": "In our tests on 61 crystals, our DFT code and VASP agreed within 0.05 eV on a centre and 1 point on a share nine times in ten, but another choice of orbitals often changes a share by 10 to 60% of itself, and typically moves a centre by 0.1 eV, or by 0.3 for an early metal's d and 0.7 for a metal's p."}, "notes": ["Our DFT code projects the states on free atoms' orbitals, made orthogonal by Löwdin's method, and our own script averages over energy, so counts and shares are approximate.", "A shell's centre is the mean energy of the middle 80% of its filled states, over all its element's atoms, and its marks are the means around their 10% and 90% points. Its count includes its share of the bonds, so a formally empty shell has one too.", "Energies are from the Fermi level, and states are counted down to −12 eV, or −17 for Np 6d. A shell may have gaps between its marks, so its centre is a mean and needn't be a level. Weight in a distant band can pull a mark far out, and the centre too.", "In reality the 5f states of Np are much changed by spin–orbit coupling and by correlation, which are left out, so their figures are only a rough guide.", "Densities of states are of both spins, and are converged to about 5%, except beside narrow peaks and in dips. Those at the Fermi level are averaged over about 0.1 eV, so beside a steep edge they take in its tail.", "The rest of the states lies in shells that aren't named, such as most elements' outer s, or in no orbital, as between the atoms. Most metals' empty p shells aren't projected on, so their neighbours' counts and shares take in part of that weight.", "The d shell of Np is wide enough to take in part of the neighbours' states, so its weight in the filled states and at the Fermi level can be too high.", "The remaining notes are on the crystal's structure and ground state.", "A real form can lie above another if it is made at high pressure or temperature. DFT can also misrank two forms, as r²SCAN puts rutile above anatase, and hcp Co above bcc.", "A partly filled 5f shell has several states in r²SCAN, and a calculation can end in one that is up to 0.1 eV per atom above the lowest, with another gap and another ranking of the magnetic orders. In our tests, r²SCAN's volumes for metals with moments on uranium, plutonium or americium ran from 6% too small to 15% too large.", "The ground state's moments on neptunium are the spins alone, without the orbital moments that spin–orbit coupling brings. The real moments on neptunium, and their order, may be quite different, and in many such metals they vanish.", "DFT can miss strong correlation in the 5f bands of neptunium, so the real states at the Fermi level may be quite different.", "r²SCAN can give a metal moments that are too large, or that the real one lacks, and can choose the wrong order."], "caution": "The crystal's structure or ground state is in some doubt; see the notes after the results.", "values": {"filled_shells": {"Np 6d": {"electrons_per_atom": 2.2, "centre_eV": -3.33, "lower_mark_eV": -5.9, "upper_mark_eV": -0.5}, "Np 5f": {"electrons_per_atom": 4.1, "centre_eV": -1.01, "lower_mark_eV": -2.0, "upper_mark_eV": -0.5}, "H 1s": {"electrons_per_atom": 1.0, "centre_eV": -4.85, "lower_mark_eV": -6.3, "upper_mark_eV": -3.7}}, "states_at_the_fermi_level_per_eV_per_atom": 0.28, "mean_states_per_eV_per_atom_in_ranges_from_the_fermi_level": {"−1.5 to 0 eV": 1.01, "−0.3 to 0 eV": 0.34, "0 to 0.3 eV": 0.29, "0 to 1.5 eV": 0.85}, "shares_at_the_fermi_level_percent": {"Np 5f": 50, "Np 6d": 45, "H 1s": 1, "the rest": 4}, "states_at_the_fermi_level_per_eV_per_atom_of_its_element": {"Np 6d": 0.38, "Np 5f": 0.41, "H 1s": 0.003}}, "structure": {"cell": {"a": 5.34}, "sites": [["Np", "4a", 0, 0, 0], ["H", "8c", 0.25, 0.25, 0.25]], "relaxed_in": "r²SCAN", "starting_structure": "a calculated one from the Materials Project"}, "ground_state": {"method": "r²SCAN", "program": "our DFT code", "energy_above_hull_meV_per_atom": 20, "magnetic_order": "antiferromagnetic"}, "notes_on_the_results": {"notes": ["Within 1.5 eV of the Fermi level the density of states, per eV and atom and averaged over about 0.1 eV, is highest (2.28) at +1.25 eV. It stays above half of that from +0.98 to +1.38 eV. Within 1.5 eV of the Fermi level it is lowest (0.26) at −0.40 eV.", "The remaining notes are on the crystal's structure and ground state.", "The crystal lies 20 meV per atom above another structure of this formula, one built by analogy with a form of ThH₂, in space group Fm-3m too but with its atoms arranged differently.", "In its magnetic order, a distortion strains the crystal by up to 1.5%, which is averaged out in the structure that is given.", "Spin–orbit coupling takes the ground state's density of states at the Fermi level from 0.28 to 0.35 per eV per atom."]}, "run_times": {"this_property": ["Our DFT code, r²SCAN single point with density of states (12 atoms, 400 k-points, 1,944-point k-mesh for the density of states, spin-polarised): 16 s on 16 vCPUs (AMD EPYC)."]}}